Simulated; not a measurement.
{"formula": "ZrNI", "space_group": "R-3m", "property": "relaxed structure and formation energy", "method": {"name": "r²SCAN+rVV10", "program": "dft", "known_error": "On layered crystals in our tests, it missed measured formation enthalpies by 0.08 eV per atom and volumes by 1.9% on average. Its competing phases and elements may have used any of our builds. Put on one zero, their energies agreed within 0.13 meV per atom in nine of ten, but about one magnetic run in fifty ended in another state."}, "notes": ["A learned potential took the relaxation's first steps, and DFT finished it. No distortion of lower symmetry was looked for, except any that an order of spins or orbitals brings, so the crystal may be unstable against one.", "The values with spin–orbit coupling rest on a further run, with no atom moved. All the others leave it out.", "The hull is built from a list of measured and predicted phases of these elements, in the same method. Most of those were relaxed by a learned potential and then loosely by DFT, which in a few left the potential's cell as it was.", "In our tests the cohesive energies of 22 transition metals missed by 0.4 eV per atom on average, and a compound carries its elements' errors in proportion.", "A real form can lie above another if it is made at high pressure or temperature. DFT can also misrank two forms, as r²SCAN puts rutile above anatase, and hcp Co above bcc.", "With spin–orbit coupling a gap in r²SCAN+rVV10 is usually too narrow, so it needn't be nearer the real one than the gap without."], "caution": "Some of these results are doubtful; see the notes after them.", "values": {"formation_energy_eV_per_atom": -1.654, "energy_above_hull_meV_per_atom": 13, "cohesive_energy_eV_per_atom": 5.73, "band_gap_eV": 0.97, "gap_is_direct": false, "least_direct_gap_eV": 2.15, "density_g_per_cm3": 6.1, "volume_Å3_per_atom": 21.06, "magnetic_order": "none", "formation_energy_with_spin_orbit_eV_per_atom": -1.645, "band_gap_with_spin_orbit_eV": 0.6, "least_direct_gap_with_spin_orbit_eV": 1.76, "dimensions_of_bonding": 2, "is_polar": false, "nearest_neighbours_Å": {"Zr–N": 2.14, "Zr–I": 3.08}, "neighbours": {"Zr": "4 N (1 at 2.14 and 3 at 2.19 Å) and 3 I at 3.08 Å", "N": "4 Zr (1 at 2.14 and 3 at 2.19 Å)", "I": "3 Zr at 3.08 Å"}, "shortest_distances_of_other_pairs_Å": {"Zr–Zr": 3.33}, "lowest_mixture_of_other_formulas": [{"formula": "Zr3N4", "space_group": "Pnma", "share_of_atoms": 0.583, "formation_energy_eV_per_atom": -1.877, "structure_is_from": "the Materials Project"}, {"formula": "ZrI4", "space_group": "P2/c", "share_of_atoms": 0.417, "formation_energy_eV_per_atom": -1.061, "structure_is_from": "the Materials Project"}], "energy_above_that_mixture_meV_per_atom": -117}, "measured": ["Measured on ZrNI (FeOCl type, Pmmn): density 5.31 g/cm³ (X-ray density, X-ray powder diffraction)."], "structure": {"cell": {"a": 3.724, "c": 31.555}, "sites": [["Zr", "6c", 0, 0, 0.207], ["N", "6c", 0, 0, 0.1392], ["I", "6c", 0, 0, 0.3899]], "relaxed_in": "r²SCAN+rVV10", "before_relaxation": {"source": "a calculated one from the Materials Project", "space_group": "R-3m", "cell": {"a": 3.758, "c": 32.509}, "sites": [["Zr", "6c", 0, 0, 0.2061], ["N", "6c", 0, 0, 0.1395], ["I", "6c", 0, 0, 0.3923]]}}, "notes_on_the_results": {"notes": ["Through its 4 N and 3 I, Zr shares edges with 9 Zr.", "The strongest bonds, judged by their lengths, form layers, and the shortest contact between those is I–I at 4.17 Å.", "The formation energy is relative to ω-Zr (lower in r²SCAN+rVV10 than its usual form), N₂ molecules and solid I₂.", "The crystal lies 13 meV per atom above another structure of this formula, one from the Materials Project in space group Pmmn. That structure has a formation energy of −1.667 eV per atom and 24.3 Å³ per atom, and is listed with 6 atoms in its primitive cell. On its own mesh of k-points, that structure's gap is 1.7 eV in r²SCAN+rVV10. The Materials Project or the COD lists a sample in that space group.", "The relaxed crystal is itself among the listed phases, one from the Materials Project, and the Materials Project or the COD lists a sample in its space group.", "No lower state came from starting with parallel or opposed spins.", "The band gap is indirect, from the zone-boundary point k = (0, 0, 1.5) to a point near k = (0.33, 0.33, 0). The least direct gap lies at the zone-boundary point k = (0, 0, 1.5). Here k is in the reciprocal axes of the conventional cell.", "At its size, the gap in r²SCAN+rVV10 is typically 20 to 40% too narrow, by our tests, and can be under half the real one."]}, "run_times": {"relaxation_and_ground_state": ["r²SCAN+rVV10 single point, 4 runs (6 atoms): from 5 s (64 k-points, light settings) to 11 s (100 k-points, spin-polarised) on 4 vCPUs (AMD EPYC), summing to 29 s.", "r²SCAN+rVV10 relaxation (6 atoms, 100 k-points, 7 steps): 13 s on 4 vCPUs (AMD EPYC).", "r²SCAN+rVV10 relaxation (6 atoms, 432 k-points, 2 steps): 6 s on 16 vCPUs (AMD EPYC).", "r²SCAN+rVV10 single point with band energies, 3 runs (6 atoms, 196 k-points): from 6 s (bands at 26 k-points) to 9 s (bands at 113 k-points) on 4 vCPUs (AMD EPYC), summing to 22 s.", "r²SCAN+rVV10+SOC single point with band energies (6 atoms, 98 k-points, bands at 10 k-points): 12 s on 4 vCPUs (AMD EPYC).", "r²SCAN+rVV10+SOC single point with band energies (6 atoms, 98 k-points, with a search for the band edges over many further k-points): 7 s on 16 vCPUs (AMD EPYC).", "Together these used 8.5 vCPU-minutes."]}}